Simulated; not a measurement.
{"formula": "AgCrTeO6", "space_group": "Cc", "property": "electric field gradients and quadrupole couplings", "method": {"name": "r²SCAN", "program": "dft", "known_error": "In our tests on 74 crystals, none a known magnet or with a U, 83 quadrupole couplings lay typically 10% from the measured ones, but small ones can be far off, and in four salts with nearly degenerate d orbitals Fe's Mössbauer splittings were mostly 1.6 to 3 times too large."}, "notes": ["The gradients are for atoms at rest. Vzz is the tensor's principal value of largest size. A coupling is the size of eQVzz/h, for the isotope's tabulated quadrupole moment Q (Stone, IAEA, INDC(NDS)-0833, 2021). A site's number counts its element's sites in the structure's order.", "Spin–orbit coupling is left out, which can move the gradients at and beside Te. In our tests it moved some heavy elements' by next to nothing, and Bi's in Bi₂Se₃ by over half.", "The gradients are those of the magnetic state, whose order, uneven filling of the orbitals or slight distortion can give a site a gradient or an asymmetry that the structure's symmetry forbids. Where it makes a site's atoms differ, the largest is given. An NQR line leaves out the hyperfine field of that order, which would split it.", "The remaining notes are on the crystal's structure and ground state.", "r²SCAN can choose the wrong magnetic order, or give one to a crystal that really has none."], "caution": "Some of these results are doubtful; see the notes after them.", "structure": {"cell": {"a": 5.096, "b": 8.84, "c": 9.589, "beta": 93.42}, "sites": [["Ag", "4a", 0, 0.0018, 0], ["Cr", "4a", 0.0032, 0.3528, 0.2467], ["Te", "4a", 0.002, 0.3062, 0.7463], ["O", "4a", 0.1439, 0.4751, 0.8529], ["O", "4a", 0.1941, 0.1589, 0.8593], ["O", "4a", 0.1941, 0.2186, 0.354], ["O", "4a", 0.3037, 0.3389, 0.1313], ["O", "4a", 0.3068, 0.2781, 0.6369], ["O", "4a", 0.362, 0.0254, 0.1374]], "relaxed_in": "r²SCAN", "starting_structure": "a calculated one from the Open Quantum Materials Database"}, "values": {"sites": {"Ag": {"Vzz_1e21_V_per_m2": -10.5, "asymmetry": 0.33}, "Cr": {"Vzz_1e21_V_per_m2": -5.36, "asymmetry": 0.31, "isotope": "53Cr", "quadrupole_coupling_size_MHz": 19.4, "highest_NQR_line_MHz": 9.87}, "Te": {"Vzz_1e21_V_per_m2": 4.87, "asymmetry": 0.34}, "O1": {"Vzz_1e21_V_per_m2": -11.1, "asymmetry": 0.79, "Vzz_axis": "at 85° to its shortest bond (to Te)", "isotope": "17O", "quadrupole_coupling_size_MHz": 6.84, "highest_NQR_line_MHz": 1.87}, "O2": {"Vzz_1e21_V_per_m2": -11.1, "asymmetry": 0.59, "Vzz_axis": "at 85° to its shortest bond (to Te)", "isotope": "17O", "quadrupole_coupling_size_MHz": 6.9, "highest_NQR_line_MHz": 1.95}, "O3": {"Vzz_1e21_V_per_m2": 7.17, "asymmetry": 0.52, "Vzz_axis": "at 62° to its shortest bond (to Cr)", "isotope": "17O", "quadrupole_coupling_size_MHz": 4.44, "highest_NQR_line_MHz": 1.27}, "O4": {"Vzz_1e21_V_per_m2": -10.6, "asymmetry": 0.56, "Vzz_axis": "at 82° to its shortest bond (to Te)", "isotope": "17O", "quadrupole_coupling_size_MHz": 6.53, "highest_NQR_line_MHz": 1.86}, "O5": {"Vzz_1e21_V_per_m2": 7.23, "asymmetry": 0.77, "Vzz_axis": "at 62° to its shortest bond (to Cr)", "isotope": "17O", "quadrupole_coupling_size_MHz": 4.47, "highest_NQR_line_MHz": 1.23}, "O6": {"Vzz_1e21_V_per_m2": -10.6, "asymmetry": 0.84, "Vzz_axis": "at 84° to its shortest bond (to Te)", "isotope": "17O", "quadrupole_coupling_size_MHz": 6.58, "highest_NQR_line_MHz": 1.79}}}, "ground_state": {"method": "r²SCAN", "program": "dft", "energy_above_hull_meV_per_atom": 59, "magnetic_order": "antiferromagnetic"}, "notes_on_the_results": {"notes": ["By Löwdin's projections, O1's p orbital along the axis of Vzz holds 1.85 electrons, and the two across it 1.58 each on average; O2's p orbital along the axis of Vzz holds 1.85 electrons, and the two across it 1.58 each on average; O6's p orbital along the axis of Vzz holds 1.84 electrons, and the two across it 1.58 each on average. These counts move charge from anions to cations, so they compare only between sites with like neighbours, and to about 0.03 electron. In our tests such counts followed large changes of a gradient, but not always those of about 10%.", "Where the asymmetry is near 1, Vzz's sign and axis say little.", "The remaining notes are on the crystal's structure and ground state.", "The crystal's relaxation began in space group P-31c with 18 atoms in the primitive cell, and didn't keep that symmetry.", "Without a U, the gap in r²SCAN of a compound with moments on an open d shell can be several times too narrow."]}, "run_times": {"this_property": ["r²SCAN single point with electric field gradients (18 atoms, 180 k-points, spin-polarised): 74 s on 16 vCPUs (AMD EPYC).", "r²SCAN single point (18 atoms, 180 k-points, spin-polarised): 94 s on 16 vCPUs (AMD EPYC).", "Together these used 45 vCPU-minutes."]}}